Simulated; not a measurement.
{"formula": "UPdIn", "space_group": "P-62m", "property": "electric field gradients and quadrupole couplings", "method": {"name": "r²SCAN", "program": "our DFT code", "known_error": "In our tests on 74 crystals, none a known magnet or with a U, 83 quadrupole couplings lay typically 10% from the measured ones, but small ones can be far off, and in four salts with nearly degenerate d orbitals Fe's Mössbauer splittings were mostly 1.6 to 3 times too large."}, "notes": ["The gradients are for atoms at rest. Vzz is the tensor's principal value of largest size. A coupling is the size of eQVzz/h, for the isotope's tabulated quadrupole moment Q (Stone, IAEA, INDC(NDS)-0833, 2021). A site's number counts its element's sites in the structure's order.", "Spin–orbit coupling is left out, which can move the gradients at and beside U and In. In our tests it moved some heavy elements' by next to nothing, and Bi's in Bi₂Se₃ by over half.", "The remaining notes are on the crystal's structure and ground state.", "A partly filled 5f shell has several states in r²SCAN, and a calculation can end in one that is up to 0.1 eV per atom above the lowest, with another gap and another ranking of the magnetic orders. In our tests, r²SCAN's volumes for metals with moments on uranium ran from 4% too small to 7% too large.", "DFT can miss strong correlation in the 5f bands of uranium, so the real states at the Fermi level may be quite different.", "r²SCAN can give a metal moments that are too large, or that the real one lacks, and can choose the wrong order."], "caution": "Some of these results are doubtful; see the notes after them.", "values": {"sites": {"U": {"Vzz_1e21_V_per_m2": null}, "Pd1": {"Vzz_1e21_V_per_m2": 0.34, "asymmetry": 0.89, "isotope": "105Pd", "quadrupole_coupling_size_MHz": 5.4, "highest_NQR_line_MHz": 1.45}, "Pd2": {"Vzz_1e21_V_per_m2": 14.4, "asymmetry": 0.08, "isotope": "105Pd", "quadrupole_coupling_size_MHz": 229, "highest_NQR_line_MHz": 68.7}, "In": {"Vzz_1e21_V_per_m2": 5.77, "asymmetry": 0.25, "Vzz_axis": "at right angles to c", "isotope": "115In", "quadrupole_coupling_size_MHz": 108, "highest_NQR_line_MHz": 17.9}}}, "structure": {"cell": {"a": 7.533, "c": 4.12}, "sites": [["U", "3f", 0.4169, 0, 0], ["Pd", "1a", 0, 0, 0], ["Pd", "2d", "1/3", "2/3", 0.5], ["In", "3g", 0.7515, 0, 0.5]], "relaxed_in": "r²SCAN", "starting_structure": "a calculated one from the Materials Project"}, "ground_state": {"method": "r²SCAN", "program": "our DFT code", "energy_above_hull_meV_per_atom": 0, "magnetic_order": "antiferromagnetic"}, "notes_on_the_results": {"notes": ["In 10²¹ V/m², Vzz comes out as +8.71 (asymmetry 0.69) at U. That isn't given as a value, since the f shell may be partly filled, and this calculation can't be relied on for which of its orbitals are filled.", "By Löwdin's projections, In's p orbital along the axis of Vzz holds 0.67 electrons, and the two across it 0.77 each on average. These counts move charge from anions to cations, so they compare only between sites with like neighbours, and to about 0.03 electron. In our tests an imbalance of under 0.2 electron followed the gradient poorly.", "The gradient at Pd1 and Pd2 is what is left of large parts that cancel. In our repeats of gradients over 0.3 × 10²¹ V/m² that passed our other checks, our DFT code's and VASP's sizes differed by over a quarter at 3 of 36 sites of Pd and 12 of 55 of Pt.", "At Pd1 and Pd2, a coarser mesh of k-points may change the gradient by up to a quarter, or by 0.04 × 10²¹ V/m² where it is small.", "The gradients are those of the magnetic state, whose order, uneven filling of the orbitals or slight distortion can give a site a gradient or an asymmetry that the structure's symmetry forbids. Where it makes a site's atoms differ, the largest is given. Vzz runs from +5.26 to +5.77 at In and from −8.60 to +8.71 at U. An NQR line leaves out the hyperfine field of that order, which would split it.", "Where the asymmetry is near 1, Vzz's sign and axis say little.", "The remaining notes are on the crystal's structure and ground state.", "The ground state's moments on uranium are the spins alone, without the orbital moments that spin–orbit coupling brings. The real moments on uranium, and their order, may be quite different, and in many such metals they vanish.", "In its magnetic order, a distortion shifts atoms by up to 0.01 Å, which is averaged out in the structure that is given.", "Spin–orbit coupling takes the ground state's density of states at the Fermi level from 0.73 to 0.88 per eV per atom. So large a change may come from a sharp peak, and is then unreliable."]}, "run_times": {"this_property": ["Our DFT code, r²SCAN single point with electric field gradients, 2 runs (18 atoms, spin-polarised): 3.2 min (240 k-points) and 5.9 min (480 k-points) on 16 vCPUs (AMD EPYC).", "Our DFT code, r²SCAN single point (18 atoms, 240 k-points, spin-polarised): 3.6 min on 16 vCPUs (AMD EPYC).", "Together these used 3.4 vCPU-hours."]}}